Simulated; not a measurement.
{"formula": "Mg2MnAsO6", "space_group": "P1", "property": "refractive index and optical absorption", "method": {"name": "r²SCAN+U by independent particles, moved to HSE06's gap, without excitons, local fields, phonons or spin–orbit coupling", "program": "dft", "known_error": "We have no test on magnets, and in our tests on 54 other crystals with direct gaps over 1.2 eV, it missed the refractive index measured below the gap by 3% on average."}, "notes": ["In a magnet one shift for all transitions is crude, and those within an ion's own shell, which colour many such crystals, are missing.", "The onsets share the error of HSE06's gap. In our tests on 44 magnetic insulators of 3d metals, HSE06 missed the measured gap, mostly an edge of absorption, by 0.7 eV on average, and was usually too wide.", "The remaining notes are on the crystal's structure and ground state.", "In our tests on oxides, the gap in r²SCAN with a U missed measured ones by 0.5 eV on average, and was about as often too wide as too narrow.", "r²SCAN+U can choose the wrong magnetic order, or give one to a crystal that really has none."], "caution": "Some of these results are doubtful; see the notes after them.", "values": {"refractive_index_at_long_wavelengths": 1.99, "electronic_permittivity": 3.97, "refractive_index_at_589_nm": 2.06, "refractive_index_at_589_nm_by_polarisation": {"at 59° from b": 1.92, "at 8° from c": 2.12, "at 22° from a": 2.13}, "birefringence_at_long_wavelengths": 0.168, "birefringence_at_589_nm": 0.209, "abbe_number": 18, "onset_of_direct_absorption_at_1_per_μm_eV": 2.89, "onset_above_band_gap_eV": 0.08, "onset_of_direct_absorption_at_10_per_μm_eV": 3.98, "direct_absorption_at_589_nm_per_μm": 0, "efficiency_of_an_ideal_solar_cell_0.5_μm_thick_by_direct_absorption_percent": 4.0}, "structure": {"cell": {"a": 4.936, "b": 5.054, "c": 5.236, "alpha": 62.54, "beta": 89.83, "gamma": 61.69}, "sites": [["Mg", "1a", 0, 0, 0], ["Mg", "1a", 0.4881, 0.0138, 0.4838], ["Mn", "1a", 0.2749, 0.4451, 0.8553], ["As", "1a", 0.7862, 0.4241, 0.3743], ["O", "1a", 0.0536, 0.2727, 0.1611], ["O", "1a", 0.1624, 0.2637, 0.6544], ["O", "1a", 0.424, 0.5209, 0.1594], ["O", "1a", 0.5695, 0.5253, 0.65], ["O", "1a", 0.697, 0.8619, 0.1847], ["O", "1a", 0.8845, 0.973, 0.6316]], "relaxed_in": "r²SCAN+U (U = 1.7 eV on Mn)", "starting_structure": "a calculated one from the Alexandria database"}, "ground_state": {"method": "r²SCAN+U", "program": "dft", "energy_above_hull_meV_per_atom": 92, "magnetic_order": "antiferromagnetic"}, "notes_on_the_results": {"notes": ["Every transition is moved up by 1.36 eV, which makes the least direct gap 2.81 eV, as in HSE06. That is also its band gap.", "The transition across r²SCAN+U's least direct gap is forbidden or nearly so: its Kane energy 2|p|²/m is under 0.01 eV. No transition at that point up to 3.0 eV higher has a mean Kane energy of 1 eV.", "Some polarisation reaches 1 per μm at 2.84 eV, but from 3.44 to 3.67 eV none does, and only at 3.79 eV do they all. The first polarisation lies at 18° from b and the last at 49° from b, 65° apart. In between, the strongest absorption falls back to 0.00 per μm, at 3.60 eV.", "Up to 10 eV, the mean ε₂, smoothed by 0.1 eV, has peaks of 2.7 at 4.4 eV and 3.5 at 6.8 eV.", "Sunlight (AM1.5G) offers 3.0 mA/cm² above the band gap of 2.81 eV, of which a film 500 nm thick on a mirror, with no reflection at its front, absorbs 1.7. With only the radiative loss of a perfect absorber with that gap, a film's efficiency would be 4.0%.", "A weaker band lies below the main absorption, and the onset at 1 per μm may be either's."]}, "run_times": {"this_property": ["HSE06 single point with band energies (20 atoms, 40 k-points, bands at 6 k-points, spin-polarised): 62 s on 16 vCPUs (AMD EPYC).", "r²SCAN+U single point with independent-particle optics (20 atoms, 192 k-points, 96-point k-mesh for the optics, 145 bands, k·p interpolation between the k-points, spin-polarised): 86 s on 16 vCPUs (AMD EPYC).", "r²SCAN+U single point with independent-particle optics (20 atoms, 192 k-points, 1 k-point for the optics, 35 empty bands, spin-polarised): 58 s on 16 vCPUs (AMD EPYC).", "Together these used 55 vCPU-minutes."]}}